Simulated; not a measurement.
{"formula": "Tb2Ni2Al", "space_group": "Immm", "property": "electron–phonon coupling and superconductivity", "method": {"name": "Harmonic phonons and their coupling to the electrons by linear response in r²SCAN, without spin–orbit coupling, and then the isotropic Eliashberg equations, with an assumed μ* of 0.13, the conventional value (arXiv:cond-mat/9604124), which we take at the phonons' root mean square energy", "program": "our DFT code", "known_error": "In our tests on 39 superconductors it gave 0.3 to 5.5 times the measured transition temperature, and typically 1.3 times, on 20 its λ was typically 1.5 times the value inferred from experiment, and a few metals that hardly superconduct, or don't, got transitions of up to 12 K, but no crystal in those tests has 4f moments."}, "notes": ["The mesh of phonons stands for a supercell 12 Å wide. The electrons' smearing of 0.4 eV, with which the phonons were calculated, can hide a weak charge-density wave. For the sums over the Fermi surface, the phonons and their coupling were interpolated onto a much denser mesh.", "Spin fluctuations are left out, and if they are strong here they would lower the transition, or remove it. The 4f moments of Tb, which would break the pairs and could remove any transition, are left out.", "In our test, V and two compounds of Ni got three to five times their measured transitions, and other crystals that are rich in V, Cr or Ni may too.", "A transition temperature of zero means that none was found down to 0.1 K.", "Our own script gets the gap at 0 K, which is Δ and not 2Δ, from the isotropic transition by Mitrović's fit, the coherence length from that gap, and the penetration depth from λ and the plasma energy, as means over directions for a crystal without defects.", "The remaining notes are on the crystal's structure and ground state.", "Tb is calculated as trivalent, with its 4f electrons held in the core, so their moment and levels are left out. Its PAW file is pslibrary's, regenerated with an added f projector that was set by agreement with VASP."], "caution": "Some of these results are doubtful; see the notes after them.", "structure": {"cell": {"a": 4.171, "b": 5.369, "c": 8.31}, "sites": [["Tb", "4i", 0, 0, 0.298], ["Ni", "4g", 0, 0.2651, 0], ["Al", "2b", 0, 0.5, 0.5]], "relaxed_in": "r²SCAN", "starting_structure": "a calculated one from the Materials Project"}, "values": {"electron_phonon_coupling_lambda": 0.38, "lambda_by_the_element_that_moves": {"Tb": 0.19, "Ni": 0.15, "Al": 0.05}, "three_lowest_branches_share_of_lambda_percent": 31, "most_strongly_coupled_share_of_the_zone_that_gives_half_of_lambda_percent": 43, "superconducting_temperature_without_4f_moments_K": 0.16, "superconducting_temperature_at_other_mu_star_without_4f_moments_K": {"0.10": 0.43, "0.16": 0}, "superconducting_temperature_anisotropic_without_4f_moments_K": 0.19, "superconducting_temperature_by_mcmillans_formula_without_4f_moments_K": 0.19, "superconducting_temperature_by_allen_and_dynes_formula_without_4f_moments_K": 0.19, "superconducting_gap_without_4f_moments_meV": 0.025, "london_penetration_depth_without_4f_moments_nm": 59, "coherence_length_without_4f_moments_nm": 2700, "sommerfeld_coefficient_with_phonon_enhancement_mJ_per_K2_per_mol_of_formula_units": 9.1, "states_of_both_spins_at_fermi_level_per_eV_per_atom": 0.56, "plasma_energy_eV": 3.9, "root_mean_square_fermi_speed_1e6_m_per_s": 0.44, "coupling_weighted_logarithmic_mean_phonon_energy_meV": 13, "coupling_weighted_root_mean_square_phonon_energy_meV": 16, "lambda_times_mean_square_phonon_energy_meV2": 100, "phonon_energy_below_which_half_of_lambda_lies_meV": 14, "highest_phonon_energy_meV": 37}, "ground_state": {"method": "r²SCAN", "program": "our DFT code", "energy_above_hull_meV_per_atom": 0, "magnetic_order_without_4f_moments": "none"}, "notes_on_the_results": {"notes": ["The anisotropic transition temperature is from equations that let the gap vary over the Fermi surface, and follow the density of states away from the Fermi level. At a quarter of that temperature, the middle 90% of the states at the Fermi level have gaps of 0.020 to 0.035 meV, a spread of 55% of their mean. With a transition under 1 K, that spread is unsure, and isn't among the values.", "With an eighth of the points on the mesh for the Fermi surface, λ comes out within 1%, and the transition within 0.1 K. The full mesh's density of states is within 3% of the converged one. The phonons' own mesh wasn't refined. At q = (0, 0.5, 0.5) and q = (0.5, 0, 0.5) in the reciprocal axes of the cell that is given, where a distortion would double the primitive cell, the phonons are merely interpolated, so an instability there could be missed.", "The remaining notes are on the crystal's structure and ground state.", "Learned potentials relaxed some other structures of this formula and put them higher, and DFT didn't calculate them, so one may still be lower."]}, "run_times": {"this_property": ["Our DFT code, r²SCAN single point, 2 runs (5 atoms): 7 s (128 k-points) and 21 s (1,152 k-points) on 4 vCPUs (AMD EPYC).", "Our DFT code, r²SCAN relaxation (5 atoms, 576 k-points, 4 steps): 14 s on 4 vCPUs (AMD EPYC).", "Our DFT code, r²SCAN DFPT electron–phonon coupling with its ground state, Boltzmann resistivity and Eliashberg equations (5 atoms, 432 k-points, 16-point q-mesh, 8,192-point fine k- and q-mesh): 54 min on 60 vCPUs (Intel Xeon).", "Together these used 54 vCPU-hours."]}}